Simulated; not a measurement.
{"formula": "BaIr6Al12", "space_group": "R-3m", "property": "electric field gradients and quadrupole couplings", "method": {"name": "r²SCAN", "program": "dft", "known_error": "These runs use's own PAW data, which differ from the ground state's."}, "notes": ["The gradients are for atoms at rest. Vzz is the tensor's principal value of largest size. A coupling is the size of eQVzz/h, for the isotope's tabulated quadrupole moment Q (Stone, IAEA, INDC(NDS)-0833, 2021). A site's number counts its element's sites in the structure's order.", "Spin–orbit coupling is left out, which can move the gradients at and beside Ir. In our tests it moved some heavy elements' by next to nothing, and Bi's in Bi₂Se₃ by over half."], "caution": "Some of these results are doubtful; see the notes after them.", "values": {"sites": {"Ba": {"Vzz_1e21_V_per_m2": 4.81, "asymmetry": 0.0, "isotope": "137Ba", "quadrupole_coupling_size_MHz": 27.5, "highest_NQR_line_MHz": 13.7}, "Ir": {"Vzz_1e21_V_per_m2": -9.23, "asymmetry": 0.68, "Vzz_axis": "along c", "isotope": "191Ir", "quadrupole_coupling_size_MHz": 182, "highest_NQR_line_MHz": 97.8}, "Al1": {"Vzz_1e21_V_per_m2": 2.52, "asymmetry": 0.07, "isotope": "27Al", "quadrupole_coupling_size_MHz": 8.92, "highest_NQR_line_MHz": 2.67}, "Al2": {"Vzz_1e21_V_per_m2": -3.26, "asymmetry": 0.99, "isotope": "27Al", "quadrupole_coupling_size_MHz": 11.6, "highest_NQR_line_MHz": 3.07}}}, "structure": {"cell": {"a": 11.493, "c": 8.56}, "sites": [["Ba", "3a", 0, 0, 0], ["Ir", "18h", 0.1362, 0.8638, 0.5973], ["Al", "18g", 0.379, 0, 0.5], ["Al", "18h", 0.0956, 0.9044, 0.3248]], "relaxed_in": "r²SCAN", "starting_structure": "a calculated one from the Alexandria database"}, "ground_state": {"method": "r²SCAN", "program": "dft", "energy_above_hull_meV_per_atom": 32, "magnetic_order": "none"}, "notes_on_the_results": {"notes": ["By Löwdin's projections in the DFT code, Ir's d orbitals hold 8.26 electrons, and dxy + dx²−y² − (dxz + dyz)/2 − dz² is +0.07, with z along the axis of Vzz. These counts move charge from anions to cations, so they compare only between sites with like neighbours, and to about 0.03 electron. A positive imbalance makes Vzz more positive, but uneven p orbitals, which aren't counted, often outweigh it.", "The gradient at Ir is less sure than the known error says.", "At Ba, Al1 and Al2, a coarser mesh of k-points may change the gradient by up to a quarter, or by 0.04 × 10²¹ V/m² where it is small.", "Where the asymmetry is near 1, Vzz's sign and axis say little."]}, "run_times": {"this_property": ["r²SCAN single point with electric field gradients (19 atoms, 9×9×9 k-mesh): 30 s on 4 vCPUs (AMD EPYC).", "r²SCAN single point with electric field gradients on a coarser k-mesh as a check (19 atoms, 7×7×7 k-mesh): 35 s on 4 vCPUs (Intel Xeon).", "r²SCAN single point (19 atoms, 7×7×7 k-mesh): 11 s on 16 vCPUs (AMD EPYC).", "Together these used 7.3 vCPU-minutes."]}}